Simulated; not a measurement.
{"formula": "SrNi3Au2", "space_group": "P6/mmm", "property": "magnetic moments under pressure", "method": {"name": "r²SCAN, from cells of slightly less and more volume with the shape and atoms relaxed, at 0 K", "program": "dft", "known_error": "In our tests of r²SCAN on three strongly magnetic metals, the net moment's fall with pressure was within 12% of the measured one in two of them, but three times too small in YFe₂, and in 29 crystals whose d ln m/d ln V was 1 or more, another meta-GGA found no magnetic order in half, and typically differed by a factor of two in the rest."}, "notes": ["The values leave out spin–orbit coupling.", "The remaining notes are on the crystal's structure and ground state.", "r²SCAN can give a metal moments that are too large, or that the real one lacks, and can choose the wrong order."], "caution": "Some of these results are doubtful; see the notes after them.", "structure": {"cell": {"a": 5.309, "c": 4.193}, "sites": [["Sr", "1a", 0, 0, 0], ["Ni", "3g", 0.5, 0, 0.5], ["Au", "2c", "1/3", "2/3", 0]], "relaxed_in": "r²SCAN", "starting_structure": "a guess, made by putting other elements into a known structure and scaling its cell"}, "values": {"log_moment_slope_with_log_volume": 2.27, "hydrostatic_bulk_modulus_GPa": 109}, "ground_state": {"method": "r²SCAN", "program": "dft", "energy_above_hull_meV_per_atom": 209, "magnetic_order": "ferromagnetic"}, "notes_on_the_results": {"notes": ["With 2% less and more volume (steps of 0.02 in ln V), and the shape and atoms relaxed, in the same magnetic order, the pressure changes by +2.32 and −2.05 GPa, which is a bulk modulus of 109 GPa. Each 1% of volume changes a by 0.37% and c by 0.27%.", "The integral of the spin density's size, which is 0.36 μB per atom, changes by −4.20% when squeezed and by +4.89% when stretched, so d ln m/d ln V is 2.27. The net moment changes by −0.062 and +0.075 μB per formula unit.", "Its elastic constants didn't settle whether the structure is mechanically stable, and these results are for it with its symmetry kept."]}, "run_times": {"this_property": ["r²SCAN relaxation in a fixed cell, 5 runs (6 atoms, 1,200 k-points, spin-polarised, 1 step): 10 to 14 s each on 16 vCPUs (AMD EPYC), summing to 58 s."]}}